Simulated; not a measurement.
{"material": "amorphous B₆₄Al₂₂Si₁₄ oxide", "family": "silicate glasses and oxynitrides", "design": {"base": "B", "second": "Si", "second_percent": 14, "third": "Al", "third_percent": 22, "fourth": null, "fourth_percent": 0, "nitrogen": 0}, "nominal_atomic_percent": {"Al": 8.56, "B": 24.9, "O": 61.09, "Si": 5.45}, "method": "One cell of this glass, which learned potentials quenched from the melt and DFT then relaxed. One cell's values scatter about the glass's. Springs kept the hot anions from pairing. So fast a quench leaves more disorder than a real glass has, and the composition may really crystallise or unmix. VASP then calculated the cells in r²SCAN+rVV10 at one k-point, without spin. A cell counts as relaxed if no force is over 0.15 eV/Å. A learned potential proposes how the ions follow a strain or a field, and directions in which it slides are pinned. That can leave one cell's modulus a fifth too high. The moduli are Voigt's averages, an upper bound. Neighbours are counted within 1.32 times the cation's usual distance to its three nearest anions, and their means are over the cations. The mean bond length averages each kind of bond's median. The formation energy is from the elements' crystals and molecules, whose runs had their own cutoff and k-meshes, with no correction. The electrons' responses are plain r²SCAN's. The spectrum is of independent electrons on a finer mesh, with the empty bands raised by HSE06's shift. Tauc's line is fitted where α is 30,000 to 200,000 per cm, and no gap is given where it ends well below the cells' lowest transitions. The index is at 633 nm, from ε∞ in a finite field, with that spectrum's dispersion.", "check_against_measurements": {"summary": "Against measurements on dense films and bulk glasses of oxides and oxynitrides, this method's mean error, and its root-mean-square error in a change, were: density 1% low and 5% (45 cases); Young's modulus 18% low and 21% (29 cases); index 1% high and 3% (34 cases); dielectric constant κ 3% low and 37% (76 cases); Tauc gap 13% low and 23% (31 cases, and 1 with no value). Over amorphous materials of all sorts, they were 1% high and 2% for 50 bond lengths, and 1% high and 13% for 53 coordination numbers. No formation energy or thermal conductivity was compared.", "properties": {"density": {"bar": "met", "least_change_taken_as_resolved": "12%"}, "Young's modulus": {"bar": "missed, with an error in a change of 21% (23% among films), against a bar of 11% and 64% for predicting no change", "least_change_taken_as_resolved": "26%"}, "refractive index": {"bar": "missed, with an error in a change of 4.1% among films, against a bar of 3.5% and 19% for predicting no change", "least_change_taken_as_resolved": "7%"}, "dielectric constant κ": {"bar": "missed, with an error in a change of 37% (45% among films), against a bar of 15% and 90% for predicting no change", "least_change_taken_as_resolved": "57%"}, "Tauc gap": {"bar": "missed, with an error in a change of 23%, against a bar of 9% and 39% for predicting no change", "least_change_taken_as_resolved": "26%"}, "mean bond length": {"bar": "missed, with an error in a change of 2.7% among films, against a bar of 2% and 22% for predicting no change", "least_change_taken_as_resolved": "4%"}, "mean coordination number": {"bar": "missed, with an error in a change of 13% (15% among films), against a bar of 10% and 69% for predicting no change", "least_change_taken_as_resolved": "17%"}}}, "atoms_in_the_cell": {"Al": 8, "B": 24, "O": 60, "Si": 6}, "density_g_per_cm3": 2.211, "youngs_modulus_gpa": 57.861, "mean_coordination": 3.526, "mean_bond_length_angstrom": 1.531, "formation_energy_ev_per_atom": -2.718, "bulk_modulus_gpa": 47.045, "shear_modulus_gpa": 22.34, "failures": [], "structure_from_the_learned_potential": {"cubic_cell_side_angstrom": 10.639, "positions_angstrom": {"Al": [[7.937, 0.004, 5.967], [6.088, 8.712, 2.683], [2.972, 0.652, 7.892], [7.758, 3.799, 1.972], [1.522, 4.531, 5.029], [7.722, 3.862, 9.699], [9.95, 5.996, 5.742], [6.151, 3.911, 7.328]], "B": [[3.543, 3.758, 3.4], [8.591, 8.21, 4.366], [10.617, 8.83, 0.792], [0.386, 0.757, 0.612], [3.115, 3.297, 1.171], [3.414, 3.153, 6.197], [0.603, 6.488, 0.343], [0.266, 1.286, 8.825], [1.972, 9.792, 4.347], [7.073, 9.734, 0.35], [3.667, 8.408, 7.758], [5.765, 0.652, 4.196], [8.743, 2.175, 7.536], [9.717, 5.15, 8.258], [6.778, 4.607, 4.549], [1.849, 4.553, 10.153], [7.241, 6.261, 0.328], [0.75, 1.091, 3.106], [1.488, 4.049, 7.888], [8.601, 7.907, 1.922], [0.289, 4.953, 2.378], [3.597, 0.903, 5.148], [7.733, 2.318, 5.11], [7.257, 9.365, 8.382]], "O": [[4.179, 3.123, 0.397], [4.633, 1.395, 4.434], [5.925, 1.276, 10.498], [4.532, 7.478, 8.283], [1.254, 4.892, 3.301], [6.389, 5.59, 7.649], [1.248, 10.515, 3.445], [7.416, 4.755, 3.399], [7.48, 9.524, 9.716], [9.23, 7.073, 4.63], [3.745, 9.739, 7.916], [5.787, 10.106, 3.634], [7.257, 4.913, 0.626], [7.841, 8.187, 3.099], [0.118, 5.951, 1.487], [7.015, 3.537, 5.489], [6.42, 6.717, 10.009], [0.183, 4.34, 7.889], [8.563, 9.335, 5.081], [4.57, 3.519, 6.731], [3.089, 3.622, 4.722], [3.073, 10.297, 4.972], [9.671, 1.625, 8.324], [7.784, 0.078, 1.084], [6.894, 1.078, 4.934], [2.596, 7.91, 7.014], [6.981, 8.146, 7.836], [0.378, 1.374, 1.84], [10.268, 4.25, 5.156], [3.106, 2.863, 2.485], [6.143, 9.018, 0.996], [5.925, 3.506, 9.167], [9.73, 8.648, 1.824], [2.261, 3.952, 9.0], [3.929, 1.674, 8.852], [8.191, 2.673, 0.334], [1.639, 8.494, 4.569], [5.145, 7.352, 3.093], [8.566, 2.458, 3.984], [7.41, 10.425, 7.556], [1.281, 5.774, 10.045], [2.076, 3.781, 6.654], [1.102, 6.193, 5.689], [1.252, 0.794, 8.075], [0.46, 7.802, 0.049], [3.137, 1.628, 6.23], [9.071, 4.945, 9.412], [9.838, 4.014, 2.494], [2.012, 3.981, 0.74], [6.684, 2.369, 2.216], [9.332, 6.044, 7.322], [0.433, 10.048, 0.443], [8.133, 7.08, 0.988], [0.523, 2.084, 4.051], [0.425, 1.563, 10.176], [7.869, 3.13, 7.927], [3.453, 6.522, 4.915], [8.625, 1.72, 6.202], [5.84, 5.504, 4.971], [4.255, 4.851, 3.028]], "Si": [[6.069, 6.936, 8.426], [7.127, 1.543, 0.913], [9.973, 3.195, 3.939], [4.71, 6.118, 3.973], [4.938, 2.375, 9.824], [2.251, 7.363, 5.568]]}}, "structure_relaxed_by_dft": {"cubic_cell_side_angstrom": 10.641, "positions_angstrom": {"Al": [[7.918, 0.001, 5.961], [6.076, 8.716, 2.679], [2.988, 0.664, 7.891], [7.793, 3.803, 1.983], [1.525, 4.53, 5.032], [7.73, 3.849, 9.713], [9.956, 6.004, 5.733], [6.161, 3.912, 7.336]], "B": [[3.554, 3.737, 3.406], [8.586, 8.215, 4.366], [10.601, 8.846, 0.793], [0.371, 0.783, 0.607], [3.108, 3.294, 1.176], [3.424, 3.155, 6.204], [0.603, 6.498, 0.349], [0.273, 1.294, 8.821], [1.975, 9.788, 4.33], [7.06, 9.738, 0.349], [3.677, 8.411, 7.758], [5.76, 0.662, 4.174], [8.74, 2.16, 7.542], [9.719, 5.141, 8.256], [6.795, 4.617, 4.554], [1.832, 4.544, 10.164], [7.25, 6.253, 0.331], [0.757, 1.092, 3.104], [1.482, 4.032, 7.893], [8.596, 7.905, 1.93], [0.29, 4.946, 2.373], [3.603, 0.908, 5.141], [7.732, 2.318, 5.111], [7.243, 9.374, 8.38]], "O": [[4.175, 3.151, 0.396], [4.627, 1.414, 4.41], [5.92, 1.292, 10.525], [4.549, 7.488, 8.288], [1.254, 4.864, 3.301], [6.398, 5.592, 7.638], [1.238, 10.51, 3.443], [7.446, 4.759, 3.409], [7.467, 9.558, 9.712], [9.237, 7.079, 4.621], [3.745, 9.747, 7.9], [5.773, 10.114, 3.617], [7.28, 4.905, 0.636], [7.825, 8.186, 3.1], [0.118, 5.955, 1.493], [7.022, 3.542, 5.495], [6.424, 6.702, 10.009], [0.174, 4.313, 7.885], [8.559, 9.341, 5.084], [4.585, 3.524, 6.735], [3.091, 3.615, 4.728], [3.069, 10.313, 4.953], [9.666, 1.589, 8.316], [7.773, 0.072, 1.103], [6.886, 1.081, 4.925], [2.611, 7.895, 7.01], [7.006, 8.14, 7.845], [0.398, 1.396, 1.836], [10.268, 4.258, 5.151], [3.112, 2.847, 2.487], [6.128, 9.018, 0.99], [5.936, 3.516, 9.181], [9.721, 8.651, 1.834], [2.24, 3.93, 9.015], [3.943, 1.678, 8.86], [8.203, 2.66, 0.339], [1.655, 8.486, 4.562], [5.139, 7.353, 3.09], [8.577, 2.455, 3.993], [7.344, 10.436, 7.538], [1.272, 5.774, 10.048], [2.083, 3.781, 6.661], [1.103, 6.19, 5.688], [1.271, 0.821, 8.072], [0.472, 7.818, 0.065], [3.162, 1.626, 6.24], [9.067, 4.938, 9.41], [9.834, 4.003, 2.486], [1.995, 3.975, 0.755], [6.701, 2.381, 2.235], [9.351, 6.045, 7.32], [0.365, 10.076, 0.426], [8.127, 7.082, 0.996], [0.534, 2.084, 4.056], [0.423, 1.589, 10.169], [7.87, 3.122, 7.939], [3.45, 6.505, 4.905], [8.614, 1.707, 6.206], [5.853, 5.519, 4.965], [4.267, 4.834, 3.033]], "Si": [[6.082, 6.933, 8.428], [7.133, 1.543, 0.931], [9.983, 3.192, 3.941], [4.715, 6.113, 3.966], [4.938, 2.392, 9.838], [2.255, 7.353, 5.566]]}}, "run_times": ["melt and quench on the learned potential PET-MAD-S 1.6 (with VASP's single points, to correct its pressure), 6 runs (98 to 103 atoms): 4,756 to 6,891 s each on 4 vCPUs (AMD EPYC, Intel Xeon).", "r²SCAN+rVV10 relaxation in VASP, 6 runs (98 to 103 atoms): 210 to 580 s each on 16 vCPUs (AMD EPYC, Intel Xeon).", "r²SCAN response to a field in VASP, 4 runs (98 to 103 atoms): 893 to 1,257 s each on 16 vCPUs (AMD EPYC).", "r²SCAN response to a field in VASP (again, by damped steps, as the Born charges had missed their sum rule), 4 runs (98 to 103 atoms): 1,496 to 2,703 s each on 16 vCPUs (AMD EPYC).", "r²SCAN+rVV10 force constants in VASP, 4 runs (98 to 103 atoms): 477 to 602 s each on 16 vCPUs (AMD EPYC, Intel Xeon).", "r²SCAN+rVV10 elastic constants in VASP, 6 runs (98 to 103 atoms): 676 to 1,210 s each on 16 vCPUs (AMD EPYC, Intel Xeon).", "HSE06 levels in VASP, 4 runs (98 to 103 atoms): 87 to 182 s each on 16 vCPUs (AMD EPYC).", "r²SCAN optical spectrum in VASP, 4 runs (98 to 103 atoms): 305 to 606 s each on 16 vCPUs (AMD EPYC, Intel Xeon)."]}